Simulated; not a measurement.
{"formula": "IrHCl4", "space_group": "C2/c", "property": "spin–orbit splittings at the band edges", "method": {"name": "r²SCAN with spin–orbit coupling", "program": "dft", "known_error": "In our tests on 11 semiconductors with no atom heavier than tellurium, r²SCAN's split-off energies were typically 5% under the measured ones (in Carrier and Wei, arXiv:cond-mat/0403409), while its gaps are usually too narrow, and its spin splittings have had only one test against measurement (Sakano et al., arXiv:1205.3005)."}, "notes": ["The bands, and so the gap, were made self-consistent with spin–orbit coupling, with no atom moved.", "The crystal has an inversion, which with time reversal keeps every level twofold, so no band's spins are split.", "Coordinates of k are in the reciprocal axes of the conventional cell.", "The remaining notes are on the crystal's structure and ground state.", "In our tests on compounds of Rh, Ir, Pd, Pt or Au with oxygen or a halogen, the gap in r²SCAN+rVV10 was typically 30 to 50% narrower than HSE06's, which may itself be too wide."], "values": {"r²SCAN_gap_without_the_coupling_eV": 2.26, "r²SCAN_gap_with_the_coupling_eV": 2.22, "valence_top_at": "near k = (0.56, 0, −0.01)", "conduction_bottom_at": "zone-boundary point k = (0, 1, 0)", "valence_spin_splitting_meV": 0, "valence_spin_splitting_coefficient_α_eV_Å": 0, "conduction_spin_splitting_meV": 0, "conduction_spin_splitting_coefficient_α_eV_Å": 0}, "structure": {"cell": {"a": 5.486, "b": 16.433, "c": 6.117, "beta": 95.79}, "sites": [["Ir", "4e", 0, 0.0521, 0.25], ["H", "4e", 0, 0.6487, 0.25], ["Cl", "8f", 0.2327, 0.049, 0.5947], ["Cl", "8f", 0.2443, 0.1539, 0.1132]], "relaxed_in": "r²SCAN+rVV10", "starting_structure": "a calculated one from the Alexandria database"}, "ground_state": {"method": "r²SCAN+rVV10", "program": "dft", "energy_above_hull_meV_per_atom": 54, "magnetic_order": "none"}, "notes_on_the_results": {"notes": ["Without the coupling, the conduction edge at the zone-boundary point k = (0, 1, 0) has three levels within 202 meV. With it, the second pair of levels there lies 178 meV higher than the first, and the third 183 meV higher. The closest fit to one threefold level has a split-off energy of under 1 meV. That doesn't count as a value, since the fit misses one of the levels by 16 meV.", "Without the coupling, the valence edge isn't a threefold level that lies clear of the other bands, so it gets no split-off energy."]}, "run_times": {"this_property": ["r²SCAN single point, 2 runs (12 atoms): 12 s (36 k-points) and 26 s (144 k-points) on 4 vCPUs (Intel Xeon).", "r²SCAN single point with band energies (12 atoms, 36 k-points, bands at 103 k-points): 7 s on 16 vCPUs (Intel Xeon).", "r²SCAN single point with band energies, 2 runs (12 atoms, 36 k-points): 17 s (bands at 24 k-points) and 24 s (bands at 57 k-points) on 4 vCPUs (Intel Xeon).", "r²SCAN+SOC single point with band energies (12 atoms, 36 k-points, with a search for the band edges over many further k-points): 14 s on 16 vCPUs (Intel Xeon).", "Together these used 11 vCPU-minutes."]}}